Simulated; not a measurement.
{"formula": "BaAg2IrBr8", "space_group": "P-1", "property": "orbital make-up of the electronic states", "method": {"name": "r²SCAN+rVV10, with Löwdin's projections of the states", "program": "our DFT code", "known_error": "In our tests on 61 crystals, our DFT code and VASP agreed within 0.05 eV on a centre and 1 point on a share nine times in ten, but another choice of orbitals often changes a share by 10 to 60% of itself, and typically moves a centre by 0.1 eV, or by 0.3 for an early metal's d and 0.7 for a metal's p."}, "notes": ["Our DFT code projects the states on free atoms' orbitals, made orthogonal by Löwdin's method, and our own script averages over energy, so counts and shares are approximate.", "A shell's centre is the mean energy of the middle 80% of its filled states, over all its element's atoms, and its marks are the means around their 10% and 90% points. Its count includes its share of the bonds, so a formally empty shell has one too.", "Energies are from the Fermi level, and states are counted down to −12 eV, or −17 for Ba 5p and Br 4p. A shell may have gaps between its marks, so its centre is a mean and needn't be a level. Weight in a distant band can pull a mark far out, and the centre too.", "Densities of states are of both spins, and are converged to about 5%, except beside narrow peaks and in dips. Those at the Fermi level are averaged over about 0.1 eV, so beside a steep edge they take in its tail.", "The rest of the states lies in shells that aren't named, such as most elements' outer s, or in no orbital, as between the atoms. Most metals' empty p shells aren't projected on, so their neighbours' counts and shares take in part of that weight.", "The empty d shell of Ba is projected on for the shares, and not for the counts.", "The d shell of Ba is wide enough to take in part of the neighbours' states, so its weight at the Fermi level can be too high.", "These states are calculated without spin–orbit coupling, which would split Ba 5p, Br 4p and Ir 5d."], "caution": "The crystal's structure or ground state is in some doubt; see the notes after the results.", "values": {"filled_shells": {"Ag 4d": {"electrons_per_atom": 9.8, "centre_eV": -2.71, "lower_mark_eV": -3.9, "upper_mark_eV": -1.1}, "Ba 5p": {"electrons_per_atom": 6.0, "centre_eV": -12.28, "lower_mark_eV": -12.6, "upper_mark_eV": -12.2}, "Ir 5d": {"electrons_per_atom": 7.5, "centre_eV": -2.54, "lower_mark_eV": -4.8, "upper_mark_eV": -0.3}, "Br 4p": {"electrons_per_atom": 5.4, "centre_eV": -2.59, "lower_mark_eV": -4.7, "upper_mark_eV": -0.7}}, "states_at_the_fermi_level_per_eV_per_atom": 0.56, "mean_states_per_eV_per_atom_in_ranges_from_the_fermi_level": {"−1.5 to 0 eV": 0.95, "−0.3 to 0 eV": 0.78, "0 to 0.3 eV": 0.28, "0 to 1.5 eV": 0.056}, "shares_at_the_fermi_level_percent": {"Br 4p": 61, "Ag 4d": 21, "Ir 5d": 17, "the rest": 1}, "states_at_the_fermi_level_per_eV_per_atom_of_its_element": {"Ag 4d": 0.68, "Ba 5d": 0.012, "Ir 5d": 1.14, "Br 4p": 0.51}}, "structure": {"cell": {"a": 6.157, "b": 6.7, "c": 8.843, "alpha": 90.5, "beta": 92.95, "gamma": 111.17}, "sites": [["Ag", "2i", 0.0107, 0.4927, 0.7518], ["Ba", "1a", 0, 0, 0], ["Ir", "1b", 0, 0, 0.5], ["Br", "2i", 0.2343, 0.7716, 0.4863], ["Br", "2i", 0.2495, 0.2477, 0.3173], ["Br", "2i", 0.2674, 0.2253, 0.7085], ["Br", "2i", 0.301, 0.6928, 0.9885]], "relaxed_in": "r²SCAN+rVV10", "starting_structure": "a calculated one from the Alexandria database"}, "ground_state": {"method": "r²SCAN+rVV10", "program": "our DFT code", "energy_above_hull_meV_per_atom": 49, "magnetic_order": "none"}, "notes_on_the_results": {"notes": ["Within 1.5 eV of the Fermi level the density of states, per eV and atom and averaged over about 0.1 eV, is highest (1.26) at the lower end of that range. Within 1.5 eV of the Fermi level it is lowest (0.000) at +1.15 eV.", "The remaining notes are on the crystal's structure and ground state.", "The ground state's Fermi level lies about 0.2 eV below a gap of about 1.8 eV, with 1 hole between them for every 12 atoms.", "In our runs, under 1% of the halogen-rich crystals that began from a measured structure were metals without moments. So the real crystal may distort, split its valences or take moments, and have a gap, though HSE06 seldom opened one in such a metal's own structure."]}, "run_times": {"this_property": ["Our DFT code, r²SCAN+rVV10 single point with density of states, 2 runs (12 atoms, 144 k-points, 1,056-point k-mesh for the density of states): 2.5 to 3.0 min each on 16 vCPUs (Intel Xeon).", "Of these, the runs added for the analysis of the shells (methods run: r²SCAN+rVV10) used 47 vCPU-minutes.", "Of these, the runs added for the analysis of the Fermi level (methods run: r²SCAN+rVV10) used 39 vCPU-minutes.", "A calculation may also rest on runs that weren't added for it."]}}